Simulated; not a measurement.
{"compound": "Rh(C6H4F3)(PMe3)(C2H4)", "formula": "C11H17F3PRh", "g_per_mol": 340.1, "ligands_with_charges_guessed_from_their_bond_lengths": {"C6H4F3": "FC(F)(F)[c-]1cccc1, bound by 5 C", "PMe3": "CP(C)C, bound by 1 P", "C2H4": "C=C, bound by 2 C"}, "crystal": "The start is a measured structure (at 115 K, Câmpian et al., 2006, doi:10.1021/om060500m; COD 4074267). As it's used here, it's in Pbca and is made of molecules, with 8 C11H17F3PRh in a primitive cell.", "method": "Plane-wave PAW DFT in VASP 6.6.1, at 520 eV, without spin–orbit coupling. rev-vdW-DF2 relaxed the crystal, with its cell and in its starting symmetry unless a mode at Γ proved clearly unstable, and the free molecule. r²SCAN-D4, r²SCAN+rVV10 and, in all but the dearest crystals, PBE0-D4 are single points on those structures. The compound is taken to stay this crystal and to evaporate whole: melting, other crystal forms, the loss of a ligand and decomposition weren't calculated, so a value doesn't show that it can be sublimed. Each molecule is in a cube that keeps it over 9 Å from its images, with a dipole correction. The crystal's k-mesh is 2×1×1 for its energies, in a primitive cell of 10.6×14.3×16.8 Å, and repeats over at least 10.5 Å for its relaxation. PBE0's exact exchange is cut off at 7 Å in both phases. No larger or smaller molecule was tried in the vapour. Its vibrations weren't calculated, so it has no vapour pressure, and the crystal's stability is untested.", "known_errors": ["In a check against measurements, rev-vdW-DF2 met our marks for enthalpies and temperatures, but missed our mark for changes between like compounds. They're mostly halides, carbonyls, cyclopentadienyls and β-diketonates, with no amide or alkoxide. Some vibrations, single points and gases' shapes were redone after its first scores.", "On 69 measured crystals the enthalpy's mean error was 13% in rev-vdW-DF2, 13% in r²SCAN-D4, 19% in r²SCAN+rVV10 and 11% in PBE0-D4, with biases of +8%, +3%, +17% and +3%. Part of that is the measurements', as two of one compound differ by 13% on average, in the 39 that have several. In rev-vdW-DF2 the change between 92 like pairs was off by 14 kJ/mol (81% of its mean size), with the right sign in 40 of the 53 changes of 10 kJ/mol or more.", "On 29, the kelvins at which a measured pressure is reached were off by 8%, 12%, 8% and 12%, in that order of methods, and the pressures by a mean 1.0, 1.6, 1.0 and 1.7 powers of ten. For the 16 metal-organics, hypothetical packings included, log10 of the calculated pressure over the measured one averaged +1.2, +1.9, +0.1 and +2.4, and 9 M(acac)3's entropies of sublimation were 12 to 20% too high, which r²SCAN+rVV10's high enthalpies offset.", "Hypothetical packings were off by 24% in 25 enthalpies and 15% in 6 temperatures, in rev-vdW-DF2. The worst temperature, ZrBr4's, was off by -44%.", "A second DFT program, our DFT code, repeated 44 early crystals' static energies on the same structures. It differed by a mean 1.5% in r²SCAN+rVV10, but was always lower in rev-vdW-DF2: by 4 to 7% for compounds with carbon, and by up to 18% for halides.", "In small crystals, 680 eV (six tested) or finer grids (five) moved the static energies by 0.6% at most. Another 3 Å on the least vacuum and the mesh's least repeat (eleven) moved them by up to 0.3%, or 2% in SbI3. A larger cell for the vibrations moved six crystals' entropies by up to 1.6%, and their lowest optical modes by up to 7%, but in 39 whose first cell had forces of over 0.04 eV/Å it moved the entropy by up to 6%, and in 17 of those a low mode by 10 to 58%. ", "For a random 30 early molecules of over 35 atoms, a longer search of the gas's shapes, from another seed, gained at most 0.6 kJ/mol (0.3% of the static energy). "], "spin": {"net_unpaired_electrons": "0", "about": "No other spin of the crystal's own molecule was calculated."}, "sublimation": [{"change": "Rh(C6H4F3)(PMe3)(C2H4), crystal → Rh(C6H4F3)(PMe3)(C2H4), gas", "static_energy_kJ_per_mol": {"rev-vdW-DF2": 106.3, "r²SCAN-D4": 101.4, "r²SCAN+rVV10": 114.9, "PBE0-D4": 96.4, "range": "18.5 kJ/mol, 18% of their mean size"}, "enthalpy_at_298_K_kJ_per_mol_guessed_as_2RT_less": {"rev-vdW-DF2": 101.4, "r²SCAN-D4": 96.5, "r²SCAN+rVV10": 110.0, "PBE0-D4": 91.5, "range": "18.5 kJ/mol, 19% of their mean size"}}], "parts_of_the_first_static_energy_kJ_per_mol": {"parting_the_rigid_molecules_in_rev-vdW-DF2": 114.6, "their_relaxing_in_the_gas_in_rev-vdW-DF2": -8.3, "the_D4_term_of_r²SCAN-D4": 59.7, "the_D4_term_of_PBE0-D4": 96.2}, "in_rev-vdW-DF2": {"mean_bonds_Å": {"measured": {"Rh–C": 2.223, "Rh–P": 2.215}, "relaxed_crystal": {"Rh–C": 2.229, "Rh–P": 2.225}, "gas": {"Rh–C": 2.226, "Rh–P": 2.219}}, "crystal": {"density_g_per_cm3": 1.779, "short_contacts_between_molecules_Å": {"F···H": 2.44, "C···H": 2.78, "F···C": 3.08, "Rh···C": 3.96}, "space_group": "Pbca", "hall_symbol": "-P 2ac 2ab", "cell_Å_and_degrees": [10.594, 14.259, 16.814, 90.0, 90.0, 90.0], "fractional_sites": "Rh 0.3371 0.1358 0.2897; P 0.3593 0.1910 0.4127; F 0.2763 0.0496 0.0341; F 0.2310 0.9710 0.1423; F 0.4298 0.9948 0.1087; C 0.3135 0.0365 0.1127; C 0.4493 0.1231 0.4856; C 0.4337 0.3064 0.4172; C 0.2123 0.2110 0.4675; C 0.2725 0.0070 0.3356; C 0.4052 0.0012 0.3192; C 0.3844 0.2629 0.2129; C 0.2484 0.2587 0.2213; C 0.4259 0.1817 0.1721; C 0.2051 0.1743 0.1865; C 0.3153 0.1248 0.1583; H 0.4075 0.0531 0.4922; H 0.4460 0.1587 0.5439; H 0.5481 0.1159 0.4665; H 0.3764 0.3568 0.3833; H 0.4406 0.3308 0.4792; H 0.5286 0.3032 0.3909; H 0.2318 0.2386 0.5276; H 0.1599 0.1446 0.4728; H 0.1538 0.2617 0.4347; H 0.2393 0.0071 0.3973; H 0.2045 0.9766 0.2937; H 0.4377 0.9667 0.2646; H 0.4732 0.9967 0.3680; H 0.4441 0.3205 0.2326; H 0.1899 0.3126 0.2487; H 0.5226 0.1633 0.1567; H 0.1075 0.1495 0.1842"}, "gas": {"Rh(C6H4F3)(PMe3)(C2H4)": {"search": "The learned potential OrbMol-v2 relaxed 24 shaken starts, with any groups turned, and no other isomer tried. DFT relaxed the shape that it has in the crystal's start, and the potential's lowest. The second ended lower, by 4.1 kJ/mol. One ring was then turned halfway to its next atom and it was relaxed again, which gained under 0.3 kJ/mol, if anything.", "ligand_atoms_at_bonding_distance": "Rh has 7 C and 1 P", "dipole_D": 3.68, "structure_Å": "Rh -0.317 -0.264 0.830; P -1.061 -1.506 -0.852; F 0.859 1.233 -2.383; F 2.687 0.799 -1.220; F 2.042 2.871 -1.530; C 1.578 1.599 -1.264; C -2.053 -3.006 -0.486; C -2.137 -0.648 -2.064; C 0.243 -2.195 -1.945; C -0.832 -1.694 2.290; C 0.455 -2.004 1.747; C 0.157 1.488 2.185; C -1.014 1.830 1.432; C 1.259 1.342 1.285; C -0.654 1.812 0.059; C 0.768 1.534 -0.033; H -1.491 -3.689 0.167; H -2.300 -3.533 -1.420; H -2.983 -2.721 0.026; H -1.586 0.194 -2.506; H -2.448 -1.335 -2.868; H -3.029 -0.258 -1.553; H -0.192 -2.785 -2.767; H 0.913 -2.836 -1.354; H 0.837 -1.370 -2.361; H -0.897 -1.208 3.269; H -1.694 -2.326 2.066; H 0.581 -2.885 1.109; H 1.356 -1.759 2.317; H 0.214 1.394 3.268; H -2.000 2.046 1.833; H 2.287 1.107 1.551; H -1.301 2.047 -0.782"}}}, "run_times": ["r²SCAN single point on a molecule, to choose its spin, in VASP (33 atoms): 82 s on 16 vCPUs (AMD EPYC).", "rev-vdW-DF2 relaxation of a crystal and its cell in VASP (264 atoms): 2,297 s on 32 vCPUs (AMD EPYC).", "single points on a crystal, up to r²SCAN+rVV10, in VASP (264 atoms): 1,135 s on 32 vCPUs (Intel Xeon).", "single points on a crystal, up to PBE0, in VASP (264 atoms): 4,961 s on 32 vCPUs (AMD EPYC).", "rev-vdW-DF2 single point on a molecule in its crystal's shape, in VASP (33 atoms): 114 s on 16 vCPUs (AMD EPYC).", "a search of a molecule's shapes, with the learned potential OrbMol-v2 (33 atoms): 134 s on 8 vCPUs (AMD EPYC).", "rev-vdW-DF2 relaxation of a molecule in VASP, 3 runs (33 atoms): 832 to 1,363 s each on 16 vCPUs (AMD EPYC, Intel Xeon).", "single points on a molecule, up to r²SCAN+rVV10, in VASP (33 atoms): 208 s on 16 vCPUs (Intel Xeon).", "single points on a molecule, up to PBE0, in VASP (33 atoms): 259 s on 16 vCPUs (AMD EPYC)."]}